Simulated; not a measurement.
{"material": "amorphous B₀.₆Al₀.₄O₁.₅ on GaN", "family": "amorphous insulators on GaN and silicon carbide", "design": {"channel": "GaN", "host": "B", "guest": "Al", "share": 0.4, "nitrogen": 0}, "what": "one cell of amorphous B₀.₆Al₀.₄O₁.₅", "formula": "Al20B30O75", "method": "Quenched from the melt with the learned potential PET-MAD, which also gave the vibrations, and relaxed with its cell in r²SCAN (our DFT code). The gap with vibrations is from one snapshot, so its difference from the gap at rest is noisy. A gap is at Γ. It passes over one filled level for every 20 anions, and up to as many empty ones that are spread over fewer than ten atoms. The optical permittivity is from r²SCAN in VASP.", "check_against_measurements": {"summary": "Barriers for holes were compared with 18 photoemission values from three groups, mostly of simple oxides on GaN. A change of insulator within one group's values was 0.63 eV off, against 1.03 eV for predicting no change, but among the metal oxides alone it was hardly better than predicting no change. Barriers for electrons failed the same check (1.6 eV off, no better than no change), and oxynitrides, the interface's own dipole and the other properties are unchecked.", "properties": {"barrier for holes": {"bar": "missed, with an error in a change of 0.63 eV, where 0.5 was allowed and predicting no change gives 1.03", "least_change_taken_as_resolved": "0.65 eV"}}, "failed": {"barrier for electrons": "an error in a change of 1.63 eV, against a bar of 0.50 and 1.60 for predicting no change"}}, "known_limit": "Against 12 measured cases on GaN and SiC, ten of this method's conduction edges were within about 0.8 eV, as often high as low. MgO's was about 3 eV too low, and that of an oxide of Al and Ti 1.5 eV too high. So a change in the barrier for electrons between insulators was no better than predicting none.", "caveats": ["By our own rule, a cell is partly crystallised if its cations' strongest Bragg peak is over half a perfect crystal's. Glassy ones have 0.15 to 0.4 of it, and some lie between.", "The hybrid's gaps of these glasses can miss those of real films by about 2 eV either way. Silica's is 9.9 eV against a measured 8.9 (Afanas'ev and Stesmans, 2000), and MgO's barriers on GaN are 2.3 eV for holes and 0.1 for electrons, against a measured 1.2 and 2.8 (Supardan and colleagues, 2019)."], "quench_ps": 14.1, "partly_crystallised": false, "density_g_cm3": 2.271, "optical_permittivity_zz": 2.313, "gap_ev": {"r2scan": 5.387, "hse06": 6.501, "dielectric_dependent_pbe0": 9.077, "dielectric_dependent_pbe0_with_vibrations": 8.819}, "cations": {"Al": {"anions_around": 4.35, "median_bond_angstrom": 1.786}, "B": {"anions_around": 2.967, "median_bond_angstrom": 1.366}}, "largest_force_left_ev_angstrom": 0.026, "structure_from_learned_potential": {"lattice_angstrom": [[11.59, 0.0, 0.0], [0.0, 11.59, 0.0], [0.0, 0.0, 11.59]], "sites_fractional": [["O", 0.6974, 0.8099, 0.1812], ["O", 0.6354, 0.0666, 0.5231], ["O", 0.3181, 0.2523, 0.3388], ["O", 0.5792, 0.1785, 0.9558], ["Al", 0.8674, 0.6257, 0.9972], ["O", 0.2326, 0.2554, 0.9964], ["Al", 0.3523, 0.2798, 0.4875], ["O", 0.6876, 0.287, 0.4597], ["Al", 0.1507, 0.845, 0.803], ["O", 0.3938, 0.8819, 0.4054], ["O", 0.9393, 0.3558, 0.8591], ["O", 0.1331, 0.0112, 0.5722], ["B", 0.0496, 0.9346, 0.5862], ["O", 0.0198, 0.1422, 0.9397], ["Al", 0.7208, 0.4389, 0.1596], ["O", 0.8552, 0.1594, 0.7406], ["Al", 0.9704, 0.2245, 0.8053], ["Al", 0.2359, 0.5752, 0.108], ["Al", 0.7383, 0.867, 0.0527], ["Al", 0.4023, 0.1325, 0.2651], ["B", 0.0785, 0.6372, 0.7068], ["B", 0.6428, 0.0879, 0.637], ["B", 0.9182, 0.8717, 0.7524], ["B", 0.2121, 0.1918, 0.3422], ["O", 0.7156, 0.015, 0.7006], ["Al", 0.0901, 0.0161, 0.2615], ["B", 0.6436, 0.2687, 0.9847], ["O", 0.8046, 0.6492, 0.4963], ["Al", 0.9375, 0.5933, 0.5206], ["O", 0.2108, 0.584, 0.5263], ["O", 0.6179, 0.431, 0.5965], ["B", 0.0974, 0.7303, 0.0048], ["O", 0.9268, 0.4472, 0.4606], ["O", 0.8425, 0.9718, 0.0818], ["B", 0.6316, 0.7534, 0.2543], ["O", 0.2023, 0.041, 0.9269], ["B", 0.9676, 0.3429, 0.5137], ["Al", 0.5038, 0.1525, 0.8244], ["O", 0.3659, 0.0953, 0.129], ["O", 0.8198, 0.4897, 0.0554], ["O", 0.7207, 0.1026, 0.1836], ["O", 0.116, 0.2448, 0.3803], ["B", 0.1663, 0.6786, 0.4761], ["B", 0.4222, 0.6785, 0.2338], ["O", 0.5902, 0.5136, 0.1607], ["O", 0.0974, 0.0872, 0.1202], ["O", 0.9319, 0.2457, 0.4596], ["O", 0.2231, 0.0811, 0.3084], ["O", 0.7865, 0.4429, 0.2957], ["O", 0.4703, 0.4574, 0.0047], ["O", 0.4138, 0.5644, 0.5795], ["Al", 0.2435, 0.1166, 0.0517], ["B", 0.0886, 0.4333, 0.2101], ["O", 0.0372, 0.3448, 0.6074], ["O", 0.3966, 0.5862, 0.1531], ["O", 0.2857, 0.4067, 0.5395], ["O", 0.1175, 0.344, 0.1364], ["O", 0.2551, 0.2017, 0.5744], ["O", 0.2373, 0.4594, 0.0136], ["B", 0.8218, 0.076, 0.1236], ["O", 0.8168, 0.5696, 0.8546], ["B", 0.4603, 0.4346, 0.8883], ["B", 0.3119, 0.5254, 0.5492], ["B", 0.6467, 0.191, 0.1872], ["O", 0.1587, 0.6962, 0.7496], ["B", 0.0078, 0.1881, 0.3901], ["O", 0.1102, 0.143, 0.7672], ["O", 0.9826, 0.0926, 0.3339], ["Al", 0.237, 0.0748, 0.6651], ["O", 0.5789, 0.1669, 0.6958], ["O", 0.8786, 0.9674, 0.8077], ["O", 0.4991, 0.9823, 0.8181], ["O", 0.383, 0.9989, 0.5822], ["O", 0.083, 0.8222, 0.931], ["O", 0.3485, 0.1604, 0.7783], ["O", 0.4977, 0.288, 0.4958], ["B", 0.4917, 0.5179, 0.1019], ["O", 0.4864, 0.5098, 0.8067], ["Al", 0.9907, 0.8143, 0.3799], ["B", 0.1974, 0.3557, 0.0458], ["B", 0.3229, 0.7892, 0.3932], ["B", 0.3291, 0.2779, 0.8039], ["O", 0.4443, 0.076, 0.4027], ["O", 0.5575, 0.1899, 0.2676], ["O", 0.779, 0.7463, 0.9673], ["Al", 0.588, 0.1719, 0.4288], ["B", 0.588, 0.9182, 0.8702], ["O", 0.8628, 0.7571, 0.3333], ["Al", 0.7533, 0.7041, 0.8141], ["O", 0.63, 0.6552, 0.7056], ["O", 0.6324, 0.9387, 0.9711], ["Al", 0.8191, 0.4258, 0.9061], ["O", 0.078, 0.8728, 0.2769], ["O", 0.2425, 0.3444, 0.7654], ["O", 0.034, 0.8883, 0.7064], ["Al", 0.5358, 0.5326, 0.666], ["B", 0.5679, 0.7538, 0.7247], ["O", 0.6923, 0.3468, 0.916], ["Al", 0.184, 0.327, 0.63], ["O", 0.2279, 0.778, 0.4617], ["O", 0.2628, 0.9292, 0.7474], ["B", 0.8941, 0.4337, 0.3329], ["O", 0.8657, 0.7717, 0.7389], ["O", 0.05, 0.6784, 0.4506], ["B", 0.8155, 0.051, 0.749], ["O", 0.517, 0.7387, 0.222], ["B", 0.0049, 0.1304, 0.0592], ["O", 0.9771, 0.8903, 0.5099], ["O", 0.0002, 0.5784, 0.6593], ["O", 0.9857, 0.4158, 0.2668], ["B", 0.6093, 0.3444, 0.522], ["O", 0.0068, 0.6573, 0.0287], ["O", 0.2043, 0.7064, 0.0475], ["B", 0.7787, 0.7066, 0.3961], ["Al", 0.407, 0.9174, 0.7091], ["O", 0.626, 0.8167, 0.8099], ["O", 0.9026, 0.1627, 0.1061], ["O", 0.4287, 0.32, 0.8573], ["B", 0.4053, 0.9831, 0.4665], ["O", 0.6652, 0.2885, 0.1126], ["O", 0.153, 0.5281, 0.2254], ["O", 0.6652, 0.7084, 0.3583], ["O", 0.4679, 0.7852, 0.6802], ["O", 0.3373, 0.7029, 0.3115], ["B", 0.1209, 0.1038, 0.8789]]}, "structure_after_r2scan": {"lattice_angstrom": [[11.609, -0.48, -0.226], [-0.48, 11.856, -0.279], [-0.226, -0.279, 10.994]], "sites_fractional": [["O", 0.6971, 0.844, 0.2339], ["O", 0.6273, 0.0642, 0.5014], ["O", 0.3105, 0.2359, 0.3201], ["O", 0.6019, 0.1753, 0.9609], ["Al", 0.8705, 0.6503, 0.0171], ["O", 0.2323, 0.2451, 0.991], ["Al", 0.3427, 0.2809, 0.4779], ["O", 0.6802, 0.2885, 0.4548], ["Al", 0.1598, 0.8803, 0.8304], ["O", 0.4049, 0.8712, 0.3928], ["O", 0.9283, 0.3893, 0.8473], ["O", 0.1393, 0.9993, 0.5794], ["B", 0.0539, 0.9207, 0.5917], ["O", 0.004, 0.1756, 0.9201], ["Al", 0.7253, 0.4528, 0.1674], ["O", 0.8454, 0.1812, 0.7102], ["Al", 0.959, 0.2738, 0.764], ["Al", 0.2361, 0.5605, 0.1106], ["Al", 0.736, 0.8781, 0.0912], ["Al", 0.3902, 0.1232, 0.2399], ["B", 0.0856, 0.6562, 0.7382], ["B", 0.6409, 0.0825, 0.6233], ["B", 0.9195, 0.892, 0.7506], ["B", 0.1998, 0.1761, 0.3245], ["O", 0.7162, 0.016, 0.6854], ["Al", 0.0529, 0.0042, 0.234], ["B", 0.6574, 0.2759, 0.9906], ["O", 0.8121, 0.6401, 0.5153], ["Al", 0.9455, 0.5931, 0.5335], ["O", 0.2068, 0.5742, 0.532], ["O", 0.618, 0.4387, 0.5906], ["B", 0.122, 0.7457, 0.0289], ["O", 0.9423, 0.4475, 0.4661], ["O", 0.8471, 0.9863, 0.1164], ["B", 0.6342, 0.7611, 0.2823], ["O", 0.1524, 0.0484, 0.8758], ["B", 0.9717, 0.3445, 0.5135], ["Al", 0.5156, 0.1457, 0.8265], ["O", 0.3424, 0.0751, 0.0981], ["O", 0.8258, 0.5119, 0.0677], ["O", 0.7225, 0.1203, 0.1976], ["O", 0.1142, 0.2339, 0.3725], ["B", 0.1731, 0.6683, 0.4819], ["B", 0.4324, 0.663, 0.2405], ["O", 0.5956, 0.5154, 0.1714], ["O", 0.0707, 0.0837, 0.0926], ["O", 0.9326, 0.2494, 0.4477], ["O", 0.1952, 0.0678, 0.2861], ["O", 0.7934, 0.4545, 0.3098], ["O", 0.4676, 0.4334, 0.0141], ["O", 0.4065, 0.5476, 0.587], ["Al", 0.2162, 0.1027, 0.0252], ["B", 0.0817, 0.4149, 0.2051], ["O", 0.0349, 0.3448, 0.6209], ["O", 0.4011, 0.5686, 0.157], ["O", 0.2651, 0.3931, 0.5331], ["O", 0.1088, 0.3275, 0.1263], ["O", 0.2604, 0.1873, 0.5661], ["O", 0.2292, 0.4466, 0.0061], ["B", 0.8224, 0.0936, 0.1397], ["O", 0.8093, 0.5926, 0.8647], ["B", 0.4814, 0.4177, 0.8921], ["B", 0.2995, 0.5094, 0.5524], ["B", 0.6476, 0.1996, 0.1881], ["O", 0.1671, 0.7213, 0.7844], ["B", 0.0007, 0.1841, 0.3783], ["O", 0.0902, 0.1936, 0.742], ["O", 0.9637, 0.087, 0.3209], ["Al", 0.2688, 0.0585, 0.6494], ["O", 0.5792, 0.1549, 0.6879], ["O", 0.905, 0.0047, 0.766], ["O", 0.5096, 0.9805, 0.8264], ["O", 0.3913, 0.9911, 0.5739], ["O", 0.1367, 0.8513, 0.9797], ["O", 0.3558, 0.1459, 0.776], ["O", 0.49, 0.2857, 0.4893], ["B", 0.4939, 0.5057, 0.1109], ["O", 0.5066, 0.499, 0.8178], ["Al", 0.9876, 0.7938, 0.3713], ["B", 0.1932, 0.342, 0.038], ["B", 0.3361, 0.7735, 0.3972], ["B", 0.3523, 0.264, 0.7973], ["O", 0.4311, 0.0685, 0.3828], ["O", 0.5461, 0.1882, 0.2504], ["O", 0.7735, 0.7578, 0.0021], ["Al", 0.575, 0.1712, 0.4197], ["B", 0.5887, 0.9194, 0.89], ["O", 0.863, 0.71, 0.3251], ["Al", 0.7445, 0.7188, 0.8342], ["O", 0.6246, 0.6615, 0.7094], ["O", 0.6326, 0.9413, 0.0004], ["Al", 0.816, 0.4513, 0.9074], ["O", 0.0491, 0.864, 0.2566], ["O", 0.2774, 0.3346, 0.7616], ["O", 0.0375, 0.8794, 0.7167], ["Al", 0.536, 0.5292, 0.6684], ["B", 0.5661, 0.756, 0.7246], ["O", 0.6923, 0.3596, 0.9208], ["Al", 0.1789, 0.292, 0.6421], ["O", 0.2432, 0.7655, 0.4685], ["O", 0.28, 0.9281, 0.7495], ["B", 0.9001, 0.432, 0.3351], ["O", 0.849, 0.8029, 0.7654], ["O", 0.0565, 0.6732, 0.4536], ["B", 0.8207, 0.0697, 0.7202], ["O", 0.527, 0.7283, 0.2253], ["B", 0.9894, 0.1481, 0.0398], ["O", 0.9771, 0.8729, 0.5082], ["O", 0.005, 0.5937, 0.6827], ["O", 0.9764, 0.396, 0.2576], ["B", 0.605, 0.3471, 0.516], ["O", 0.0141, 0.6879, 0.0257], ["O", 0.2165, 0.6954, 0.0716], ["B", 0.7807, 0.6844, 0.4076], ["Al", 0.4165, 0.909, 0.7053], ["O", 0.6185, 0.8178, 0.8276], ["O", 0.8925, 0.1793, 0.0936], ["O", 0.4601, 0.302, 0.8499], ["B", 0.4102, 0.9758, 0.4504], ["O", 0.6766, 0.2996, 0.1229], ["O", 0.1504, 0.5109, 0.2277], ["O", 0.6663, 0.7026, 0.3815], ["O", 0.474, 0.7857, 0.6638], ["O", 0.3516, 0.6793, 0.3241], ["B", 0.0859, 0.1327, 0.8441]]}, "run_times": ["r²SCAN and HSE06 on the channel's crystal in our DFT code (4 atoms): 11 s on 16 vCPUs (Intel Xeon).", "melt, quench and vibrations of the glass with PET-MAD, 6 runs (125 atoms): 2,730 to 4,845 s each on 4 vCPUs (AMD EPYC).", "r²SCAN relaxation of the glass in our DFT code, 6 runs (125 atoms): 120 to 436 s each on 16 vCPUs (AMD EPYC, Intel Xeon).", "levels of the glass in our DFT code, once with HSE06 and twice with dielectric-dependent PBE0, 6 runs (125 atoms): 251 to 324 s each on 16 vCPUs (AMD EPYC, Intel Xeon).", "melt and quench of the insulator on the channel with PET-MAD, 10 runs (312 atoms): 1,306 to 6,150 s each on 16 vCPUs (AMD EPYC, Intel Xeon).", "r²SCAN relaxation of the stack in our DFT code, 10 runs (402 atoms): 336 to 803 s each on 16 vCPUs (AMD EPYC, Intel Xeon)."]}